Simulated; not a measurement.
{"formula": "Y3Al5O12", "space_group": "Ia-3d", "property": "the elastic constants, and the bulk, shear and Young's moduli", "method": {"name": "small strains, starting from the crystal as relaxed in vdW-DF-cx", "program": "VASP 6.6.1", "run_in": "vdW-DF-cx", "as_run": ["VASP strained the relaxed crystal, in vdW-DF-cx."], "in_general": "The cell is strained slightly along each independent direction, its atoms are relaxed, and the elastic constants are read from the stresses, in the ground state's own method and magnetic order. The moduli are Hill's means for a dense polycrystal at 0 K. They say how a perfect crystal gives at first, and nothing of when it yields or breaks. Our DFT code, VASP or ABINIT gives the forces and stresses, and our own scripts fit the constants to them. Outside our DFT code they also relax the atoms, and they correct VASP's stress for its cutoff."}, "notes": ["VASP strained the relaxed crystal, in vdW-DF-cx."], "structure": {"cell": {"a": 12.014}, "sites": [["Y", "24c", 0.125, 0, 0.25], ["Al", "16a", 0, 0, 0], ["Al", "24d", 0.375, 0, 0.25], ["O", "96h", 0.0303, 0.0516, 0.6489]], "relaxed_in": "vdW-DF-cx", "starting_structure": "a measured one from the Crystallography Open Database"}, "values": {"bulk_modulus_in_GPa": 180, "shear_modulus_in_GPa": 108, "Young's_modulus_in_GPa": 270}, "notes_on_the_results": {"notes": ["Elastic constants in GPa (atoms relaxed under strains of about 1%): C₁₁ = 325, C₁₂ = 108, C₄₄ = 108.", "A polycrystal, by Hill's mean: bulk modulus 180 GPa, shear modulus 108 GPa, Young's modulus 270 GPa, Poisson's ratio 0.25."]}, "run_times": {"this_calculation": ["The learned potential PET-OMat, finite-difference Hessian to precondition DFT's relaxation, 2 runs (80 atoms): 19 s each on 4 vCPUs (AMD EPYC).", "VASP, vdW-DF-cx relaxation in a fixed cell for the elastic constants, 2 runs (80 atoms, 3×3×3 k-mesh): 2.4 h (10 steps) and 4.6 h (11 steps) on 32 vCPUs (AMD EPYC).", "Together these used 224 vCPU-hours."]}}